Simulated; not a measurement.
{"formula": "Ca4Pd2Ag", "space_group": "Cm", "property": "plasma frequency and Fermi velocity", "method": {"name": "r²SCAN", "program": "The DFT code and BoltzTraP2 26.3.1", "known_error": "In our tests on 28 metals, its plasma frequencies missed the measured ones by 13% in the median and were mostly too high, most of all in the magnets Fe and FeSn, at 1.7 and 2.6 times the measured."}, "notes": ["BoltzTraP2 interpolated the bands from 413 irreducible k-points. The sums over the Fermi surface are at 300 K, without spin–orbit coupling. The plasma frequency is Drude's, unscreened. All electrons are taken to have one mean free path λ, which isn't calculated. Correlations that make electrons heavier are left out."], "values": {"plasma_frequency_eV": 2.9, "rms_fermi_velocity_1e5_m_per_s": 4.84, "resistivity_times_mean_free_path_1e-16_ohm_m2": 30.9, "lowest_plasma_frequency_eV": 2.63, "highest_plasma_frequency_eV": 3.25, "resistivity_times_mean_free_path_along_best_axis_1e-16_ohm_m2": 25.8, "resistivity_times_mean_free_path_along_worst_axis_1e-16_ohm_m2": 36.4}, "structure": {"cell": {"a": 11.646, "b": 8.964, "c": 7.807, "beta": 109.57}, "sites": [["Ca", "2a", 0, 0, 0], ["Ca", "2a", 0.0049, 0, 0.5103], ["Ca", "2a", 0.4886, 0, 0.9906], ["Ca", "2a", 0.4943, 0, 0.5097], ["Ca", "4b", 0.2633, 0.2358, 0.1401], ["Ca", "4b", 0.2769, 0.2399, 0.6434], ["Pd", "2a", 0.2167, 0, 0.3645], ["Pd", "2a", 0.2132, 0, 0.863], ["Pd", "4b", 0.0566, 0.2511, 0.7831], ["Ag", "2a", 0.7125, 0, 0.3578], ["Ag", "2a", 0.7136, 0, 0.8677]], "relaxed_in": "r²SCAN", "starting_structure": "a calculated one from the Alexandria database"}, "ground_state": {"method": "r²SCAN", "program": "dft", "energy_above_hull_meV_per_atom": 43, "magnetic_order": "none"}, "notes_on_the_results": {"notes": ["The plasma frequency is 3.25 eV at 3° from [10−1], 2.77 at 21° from [101] and 2.63 along b, with a root mean square of 2.90. On their own k-mesh, these sums have 0.38 states per eV and atom at the Fermi level.", "The resistivity times λ is 25.8 × 10⁻¹⁶ Ω m² at 16° from a, 32.4 at 16° from the normal to the ab plane and 36.4 along b, with a harmonic mean of 30.9."]}, "run_times": {"this_property": ["r²SCAN single point with band energies, 5 runs (14 atoms, 147 k-points): from 20 s (bands at 70 k-points) to 94 s (bands at 413 k-points) on 16 vCPUs, summing to 5.7 min.", "BoltzTraP2, band interpolation and Boltzmann transport, 3 runs (14 atoms, 6 bands): from 5 s (70 irreducible k-points) to 6 s (152 irreducible k-points) on 4 vCPUs (AMD EPYC), summing to 16 s.", "Together these used 92 vCPU-minutes."]}}